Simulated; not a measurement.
{"film": "amorphous Ga–Zn oxide (Ga:Zn = 5:1)", "defect": "an oxygen vacancy", "method": "Plane-wave PAW DFT in VASP 6.6.1, with the potentials In_d, Ga_d_GW, Zn, O and H, at 450 eV, in a periodic amorphous cell of about 72 metal atoms, made self-consistent at the one k-point (¼, ¼, ¼). Each run begins with a rough one in PBEsol, which in a charged cell gives a BRMIX warning, as it starts from neutral atoms. Every run is a single point at a structure that r²SCAN relaxed in our DFT code, in a cell that a learned potential had quenched. A defect's structure is a minimum from a search about one site. It needn't be the lowest there, nor its charge the stable one. The cell has one defect for about 100 O, and a uniform background cancels any charge. Its O are matched to the perfect film's by the least movement, which also names any vacant site, and a distance from the defect is from the nearest of that site and its H. The O K edge is the absorption of X-rays by one O's 1s electron, in the dipole approximation, as the mean of three polarisations. The cell is made self-consistent, without spin, with a whole 1s electron or half of one taken from that O and from the cell, in the meta-GGA r²SCAN or LAK. With that density held, the empty levels are found at four special k-points. A line's energy is its level, plus the cost in total energy of the whole hole in the same functional, plus one constant for each method, which puts crystalline ZnO's highest peak at 537.6 eV, the median of seven published spectra, which span 1.1 eV. Lines are Gaussians, 1 eV wide at half height, and there are no vibrations or excitations of a second electron. Everything is for 528 to 548 eV. The edge is where the cross-section first reaches 0.25 Mb, the mean energy is weighted by it, and a peak is a maximum that stands out by 3% of the highest. An initial-state shift is the depth of r²SCAN's 1s level with no hole, less the mean in the perfect cell. For that, the levels of the half of the atoms that lie furthest from the defect are aligned with the perfect cell's. The O is the hydroxyl's, or at a vacancy the one within 4 Å whose level the vacancy changes most, up or down. It's compared with the O at the same site of the perfect film. A film's spectrum would be the mean over all its O. In, Ga and Zn count as bonded to O within 2.65, 2.35 and 2.5 Å, and to H within 2.45, 2.2 and 2.25, and H to O within 1.3.", "film's_making": "The film is modelled by 8 cubic, periodic and stoichiometric cells of 174 atoms, with no surface and no hydrogen of their own. A learned potential cooled each from a melt, at 10 K/ps from 1,900 to 700 K, at no pressure. r²SCAN relaxed the cells to zero pressure, though a cube keeps a shear stress of about 1 GPa, and aged them: it put a vacancy (neutral, and +2) or a proton at each O, or a hydride beside each metal atom, relaxed, undid that and relaxed again, and kept any form that was over 0.04 eV lower with no O–O or metal–metal bond. A wider search can still find lower ones. A sputtered or ALD film isn't made so, and its structure may differ.", "known_errors": "At three sites in r²SCAN with a whole hole, a 3×3×3 mesh in place of the four k-points changed the cross-section by 1% on average, and moved the edge and peaks by at most 0.1 eV, though a faint peak can come or go. No larger cell was tried, and no second code has repeated a spectrum.", "lab_check": "Six measured peaks of crystalline β-Ga₂O₃, In₂O₃ and Mg(OH)₂ were compared with our nearest ones. On the scale that we had fixed beforehand, from the highest peaks of ZnO and MgO, r²SCAN's with a whole hole were 1.0 eV off on average, or 30% of the peaks' spacing, which misses our bar of 15%. That matched different peaks of MgO, so after seeing the spectra we set the scale here on ZnO alone. On it the miss is 0.5 eV (15%) with a whole hole in either functional, which is no fresh test. Half a hole does as well on the oxides, but gives no separate first peak in the hydroxide. The heights weren't checked, and we found no measured spectrum of a film like these or of a defect.", "series": "O K edges: oxygen vacancies in amorphous Ga–Zn oxide (Ga:Zn = 5:1)", "cell": {"name": "cell 2, site 131", "atoms_with_no_defect": "Ga60 Zn12 O102", "side_Å": 12.89, "film's_density_g/cm³": 5.2}, "charge": "0", "metals_about_the_vacant_site_in_the_perfect_film": "Ga2Zn", "atoms_within_4_Å_of_the_defect_or_described_below,_by_their_numbers_in_this_cell,_xyz_in_Å": "the vacant site: 0.00 0.00 0.00; Ga 50: -0.75 -1.01 -1.01; Ga 44: -1.36 0.99 0.50; Zn 60: 1.91 -1.10 1.09; O 87: -1.54 -0.35 1.95; O 81: 2.12 -1.06 -0.90; O 138: -0.50 2.50 -0.34; O 119: 0.07 -2.80 -0.81; O 125: 0.04 -0.83 -2.81; Ga 15: 1.74 -0.03 -2.42; O 130: -2.38 -1.79 -0.42; O 98: -1.00 2.09 2.09; Ga 3: -2.37 -1.88 1.40; Ga 35: -0.29 2.54 -2.16; O 118: 1.36 1.76 -2.57; O 172: 3.00 0.38 1.77; Ga 59: 0.28 3.41 1.08; O 122: -3.22 1.56 0.26; O 109: 1.28 -2.28 2.53; Ga 31: 1.80 -2.84 -1.45; O 116: -1.96 1.83 -2.54; Ga 11: -1.21 0.65 3.48", "O": "atom 130", "is": "the most changed O within 4 Å", "neighbours_(and_how_many_O_each_metal_has)": "Ga at 1.83 Å (4 O), Ga at 1.90 Å (3 O), Zn at 1.99 Å (4 O)", "from_the_defect_Å": 3.01, "in_the_perfect_film": "Ga at 1.83 Å (4 O), Ga at 1.85 Å (4 O), Zn at 2.04 Å (4 O)", "moved_from_there_Å": 0.24, "initial-state_shift_in_r²SCAN_eV": -0.38, "of_which_the_change_from_the_perfect_film_eV": -0.51, "absorption_in_the_perfect_film": {"cross-section_in_Mb_at_every_0.5_eV_from_528_eV": {"r²SCAN, whole hole": "0.00 0.00 0.00 0.00 0.00 0.00 0.00 0.04 0.11 0.25 0.56 0.92 1.04 1.03 1.10 1.08 0.92 0.79 0.72 0.69 0.67 0.67 0.65 0.57 0.53 0.54 0.55 0.50 0.42 0.40 0.42 0.45 0.46 0.49 0.48 0.42 0.37 0.36 0.36 0.35 0.32", "r²SCAN, half a hole": "0.00 0.00 0.00 0.00 0.00 0.00 0.01 0.04 0.11 0.23 0.41 0.60 0.73 0.91 1.13 1.23 1.12 0.99 0.94 0.91 0.87 0.86 0.79 0.71 0.70 0.73 0.71 0.58 0.49 0.49 0.55 0.60 0.61 0.62 0.56 0.47 0.43 0.43 0.43 0.40 0.39", "LAK, whole hole": "0.00 0.00 0.00 0.00 0.00 0.00 0.01 0.04 0.11 0.28 0.61 0.93 0.97 0.98 1.06 1.03 0.89 0.79 0.71 0.65 0.63 0.64 0.61 0.53 0.51 0.53 0.54 0.49 0.41 0.40 0.43 0.45 0.46 0.47 0.46 0.40 0.35 0.35 0.36 0.34 0.32"}, "peaks_in_eV_(and_Mb)": {"r²SCAN, whole hole": "535.2 (1.12), 544.7 (0.49)", "r²SCAN, half a hole": "535.4 (1.24), 540.7 (0.74), 544.3 (0.62)", "LAK, whole hole": "535.1 (1.07), 544.6 (0.47)"}, "edge_eV": {"r²SCAN, whole hole": 532.5, "r²SCAN, half a hole": 532.57, "LAK, whole hole": 532.44}, "mean_energy_eV": {"r²SCAN, whole hole": 538.81, "r²SCAN, half a hole": 539.26, "LAK, whole hole": 538.78}}, "absorption_with_the_defect": {"cross-section_in_Mb_at_every_0.5_eV_from_528_eV": {"r²SCAN, whole hole": "0.00 0.00 0.00 0.00 0.00 0.00 0.02 0.10 0.27 0.44 0.50 0.58 0.76 1.05 1.13 0.96 0.83 0.79 0.75 0.68 0.67 0.69 0.63 0.54 0.54 0.61 0.59 0.48 0.39 0.37 0.38 0.42 0.51 0.56 0.46 0.38 0.35 0.36 0.38 0.37 0.39", "r²SCAN, half a hole": "0.00 0.00 0.00 0.00 0.00 0.02 0.06 0.16 0.27 0.34 0.40 0.49 0.68 0.95 1.02 1.01 1.01 1.00 0.94 0.88 0.87 0.84 0.74 0.66 0.74 0.82 0.71 0.54 0.47 0.45 0.48 0.57 0.68 0.62 0.50 0.44 0.42 0.44 0.43 0.43 0.45", "LAK, whole hole": "0.00 0.00 0.00 0.00 0.00 0.00 0.03 0.13 0.31 0.44 0.48 0.58 0.80 1.07 1.06 0.89 0.79 0.75 0.69 0.65 0.66 0.66 0.59 0.52 0.53 0.60 0.57 0.45 0.38 0.36 0.37 0.42 0.50 0.53 0.44 0.37 0.34 0.36 0.37 0.36 0.38"}, "peaks_in_eV_(and_Mb)": {"r²SCAN, whole hole": "534.8 (1.14), 540.7 (0.62), 544.4 (0.56)", "r²SCAN, half a hole": "535.0 (1.02), 540.4 (0.82), 544.1 (0.69)", "LAK, whole hole": "534.7 (1.11), 540.6 (0.60), 544.4 (0.54)"}, "edge_eV": {"r²SCAN, whole hole": 531.94, "r²SCAN, half a hole": 531.9, "LAK, whole hole": 531.84}, "mean_energy_eV": {"r²SCAN, whole hole": 538.88, "r²SCAN, half a hole": 539.21, "LAK, whole hole": 538.84}}, "change_from_the_perfect_film_eV": {"edge": {"r²SCAN, whole hole": -0.56, "r²SCAN, half a hole": -0.68, "LAK, whole hole": -0.6}, "mean energy": {"r²SCAN, whole hole": 0.07, "r²SCAN, half a hole": -0.05, "LAK, whole hole": 0.06}}, "run_times": ["r²SCAN ground state, with core levels and field gradients, in VASP, 2 runs (173 to 174 atoms): 493 to 881 s each on 16 vCPUs (AMD EPYC, Intel Xeon).", "r²SCAN single point with a core hole, and its absorption at that density, in VASP, 2 runs (173 to 174 atoms): 2,202 to 2,465 s each on 16 vCPUs (AMD EPYC, Intel Xeon).", "r²SCAN single point with half a core hole, and its absorption at that density, in VASP, 2 runs (173 to 174 atoms): 1,552 to 2,187 s each on 16 vCPUs (AMD EPYC, Intel Xeon).", "LAK single point with a core hole, and its absorption at that density, in VASP, 2 runs (173 to 174 atoms): 1,712 to 2,165 s each on 16 vCPUs (Intel Xeon).", "LAK ground state, with core levels and field gradients, in VASP, 2 runs (173 to 174 atoms): 471 to 748 s each on 16 vCPUs (AMD EPYC, Intel Xeon)."]}